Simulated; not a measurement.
{"formula": "BaTiO3", "space_group": "P4mm", "property": "relaxed structure and ground state", "method": {"name": "BEEF-vdW", "program": "VASP 6.6.1", "in_general": "The crystal is relaxed with density functional theory in VASP, a plane-wave PAW code, using BEEF-vdW, a nonlocal van der Waals functional that was trained on molecules, solids and surfaces, with spin. DFT starts from a learned potential's guess (PET-MAD or PET-OMat) where that lies near the starting structure, and from the starting structure too where the guess goes far. A few collinear magnetic orders are tried wherever a moment survives, and the relaxation keeps the starting symmetry unless such an order lowers it. All this is at 0 K, for perfectly ordered crystals, without zero-point energy, spin–orbit coupling or a Hubbard U. VASP gives the energies, forces and stresses, and our own optimiser moves the atoms and the cell, with the stress corrected for the finite cutoff."}, "structure": {"cell": {"a": 3.993, "c": 4.253}, "sites": [["Ba", "1a", 0, 0, 0], ["Ti", "1b", 0.5, 0.5, 0.4812], ["O", "1b", 0.5, 0.5, 0.0574], ["O", "2c", 0.5, 0, 0.5332]], "relaxed_in": "BEEF-vdW", "starting_structure": "a measured one from the Crystallography Open Database", "before_relaxation": {"space_group": "P4mm", "cell": {"a": 3.99, "c": 4.023}, "sites": [["Ba", "1a", 0, 0, 0], ["Ti", "1b", 0.5, 0.5, 0.478], ["O", "1b", 0.5, 0.5, 0.021], ["O", "2c", 0.5, 0, 0.512]]}}, "values": {"volume_Å3_per_atom": 13.56, "density_g_per_cm3": 5.71, "formation_energy_eV_per_atom": -3.152, "band_gap_eV": 1.84, "least_direct_gap_eV": 2.42, "magnetic_order": "none"}, "measured": ["Measured at 298 K: a = 3.990 Å and c = 4.023 Å (Aimi et al., Journal of the Ceramic Society of Japan, 2020; COD 1559964). The relaxed volume is 5.9% larger. In the measured cell, the relaxed fractional coordinates put every atom within 0.08 Å of its measured place."], "notes_on_the_results": {"notes": ["Relaxed BaTiO₃: space group P4mm, 5 atoms in the primitive cell, 13.56 Å³ per atom, 5.71 g/cm³", "Neighbours: Ba has 12 O (4 at 2.82, 4 at 2.83 and 4 at 3.02 Å) [BaO₁₂ cuboctahedron]. Ti has 6 O (1 at 1.80, 4 at 2.01 and 1 at 2.45 Å) [TiO₆ octahedron, uneven bonds, angles 84 to 96°]. O1 has 2 Ti at 1.80 and 2.45 Å (180° apart) and 4 Ba at 2.83 Å. O2 has 2 Ti at 2.01 Å (167° apart) and 4 Ba (2 at 2.82 and 2 at 3.02 Å). The shortest Ba–Ti distance is 3.49 Å, Ba–Ba 3.99 Å and Ti–Ti 3.99 Å.", "Formation energy: −3.152 eV per atom, from bcc Ba (space group Im-3m), hcp Ti (space group P6_3/mmc) and O₂ molecules.", "Magnetism: no moments survive from a start with parallel spins.", "Band gap (BEEF-vdW): 1.84 eV, indirect, from A to Γ. The least direct gap is 2.42 eV, at Γ."]}, "run_times": {"this_calculation": ["VASP, BEEF-vdW single point, 2 runs (5 atoms): 25 s (5×5×5 k-mesh, spin-polarised, light settings) and 38 s (288 k-points) on 16 vCPUs (AMD EPYC).", "The learned potential PET-OMat, finite-difference Hessian to precondition DFT's relaxation (5 atoms): 8 s on 4 vCPUs (AMD EPYC).", "VASP, BEEF-vdW relaxation (5 atoms, 5×5×5 k-mesh, 6 steps): 1.7 min on 16 vCPUs (AMD EPYC).", "VASP, BEEF-vdW single point with band energies (5 atoms, 128 k-points, bands at 134 k-points): 47 s on 16 vCPUs (Intel Xeon).", "Together these used 57 vCPU-minutes."]}}